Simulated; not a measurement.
{"formula": "Ru2O5", "space_group": "C2/c", "property": "surface energy and work function", "of": {"face": "(1 0 0)", "termination": "O, with Ru at 0.72 Å beneath it as cut"}, "method": {"name": "r²SCAN on a slab", "program": "dft", "known_error": "In our r²SCAN tests on four faces of Fe and Ni, work functions were 0.25 to 1.0 eV too low, and Fe's mean surface energy matched measurement; other magnets' are untested."}, "notes": ["The slab was started in the crystal's magnetic order, and no other was tried at the face.", "The surface stress is rough: in our test on one face of a metal, it went from 0.8 to 1.9 N/m with the mesh and the thickness.", "The moments are sizes, for each element's outermost atoms, however deep those lie. Each is within a sphere whose radius is about 0.4 of its atom's shortest bond, so a change in that bond at the face changes the value by that alone.", "The cut breaks 16.1 Ru–O (2.04 Å) bonds per nm², for the two new faces together.", "The slab is bare and stoichiometric. A learned potential (PET-OMat) chose its cut and starting positions, from which r²SCAN relaxed it. A reconstruction may have been missed, and no other thickness was tried.", "The remaining notes are on the crystal's structure and ground state.", "Without a U, r²SCAN can turn an insulating oxide or halide with moments into a metal.", "r²SCAN can give a metal moments that are too large, or that the real one lacks, and can choose the wrong order."], "caution": "The crystal's structure or ground state is in some doubt; see the notes after the results.", "values": {"surface_energy_J_per_m2": 1.31, "work_function_eV": 5.71, "tensile_surface_stress_averaged_over_directions_N_per_m": 0.4, "outer_atoms_move_out_from_slab_middle_A": {"O": 0.01}, "moment_within_spheres_of_topmost_atoms_μB": {"Ru": 0.81}, "their_moment_within_spheres_in_the_crystal_μB": {"Ru": 0.96}}, "structure": {"cell": {"a": 12.233, "b": 4.71, "c": 5.26, "beta": 102.38}, "sites": [["Ru", "8f", 0.1407, 0.2443, 0.2817], ["O", "4e", 0, 0.413, 0.25], ["O", "8f", 0.1019, 0.0674, 0.9633], ["O", "8f", 0.201, 0.4179, 0.6335]], "relaxed_in": "r²SCAN", "starting_structure": "a calculated one from the Alexandria database", "slab": {"atoms": 28, "thickness_A": 11.9, "surface_cell": {"a": 4.71, "b": 5.26, "gamma": 90.0}}}, "ground_state": {"method": "r²SCAN", "program": "dft", "energy_above_hull_meV_per_atom": 0, "magnetic_order": "antiferromagnetic"}, "notes_on_the_results": {"notes": ["Another cut of this face gives 1.1 J/m².", "The remaining notes are on the crystal's structure and ground state.", "The ground state leaves out spin–orbit coupling, which is strong on Ru, and can change or remove the moments, and with them the order and any gap."]}, "run_times": {"this_property": ["The learned potential PET-OMat, first guess at the structure, which DFT may not use (14 atoms): 12 s on 4 vCPUs (Intel Xeon).", "The learned potential PET-OMat, screening and relaxations of candidate slabs, 4 runs: from 68 s (at most 96 atoms, 1 face) to 7.3 min (at most 96 atoms, 13 faces) on 16 vCPUs (AMD EPYC), summing to 16 min.", "r²SCAN relaxation in a fixed cell (42 atoms, 40 k-points, spin-polarised, cell with vacuum, 7 steps): 1.7 min on 16 vCPUs (AMD EPYC).", "r²SCAN relaxation in a fixed cell (28 atoms, 56 k-points, spin-polarised, cell with vacuum, 6 steps): 5 s on one H100 GPU.", "r²SCAN single point, 2 runs (spin-polarised): 93 s (14 atoms, 1,440 k-points) and 2.4 min (42 atoms, 96 k-points, cell with vacuum) on 16 vCPUs.", "r²SCAN relaxation in a fixed cell, 6 runs (28 atoms, spin-polarised, cell with vacuum): from 62 s (56 k-points, 6 steps) to 99 s (48 k-points, 9 steps) on 16 vCPUs (AMD EPYC), summing to 8.4 min.", "r²SCAN single point, 6 runs (spin-polarised): from 71 s (14 atoms, 1,404 k-points) to 1.7 min (28 atoms, 108 k-points, cell with vacuum) on 16 vCPUs (AMD EPYC), summing to 8.5 min.", "Together these used 10 vCPU-hours and 5 s of an H100.", "These runs were for 5 cuts of its faces together."]}}